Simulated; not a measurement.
{"formula": "HoCo3Cu2", "space_group": "P6/mmm", "property": "orbital make-up of the electronic states", "method": {"name": "r²SCAN, with Löwdin's projections of the states", "program": "our DFT code", "known_error": "In our tests on 61 crystals, our DFT code and VASP agreed within 0.05 eV on a centre and 1 point on a share nine times in ten, but another choice of orbitals often changes a share by 10 to 60% of itself, and typically moves a centre by 0.1 eV, or by 0.3 for an early metal's d and 0.7 for a metal's p."}, "notes": ["Our DFT code projects the states on free atoms' orbitals, made orthogonal by Löwdin's method, and our own script averages over energy, so counts and shares are approximate.", "A shell's centre is the mean energy of the middle 80% of its filled states, over all its element's atoms, and its marks are the means around their 10% and 90% points. Its count includes its share of the bonds, so a formally empty shell has one too.", "Energies are from the Fermi level, and states are counted down to −12 eV, or −17 for Ho 5d. A shell may have gaps between its marks, so its centre is a mean and needn't be a level. Weight in a distant band can pull a mark far out, and the centre too.", "Densities of states are of both spins, and are converged to about 5%, except beside narrow peaks and in dips. Those at the Fermi level are averaged over about 0.1 eV, so beside a steep edge they take in its tail.", "The rest of the states lies in shells that aren't named, such as most elements' outer s, or in no orbital, as between the atoms. Most metals' empty p shells aren't projected on, so their neighbours' counts and shares take in part of that weight.", "The d shell of Ho is wide enough to take in part of the neighbours' states, so its weight in the filled states and at the Fermi level can be too high.", "The remaining notes are on the crystal's structure and ground state.", "Ho is calculated as trivalent, with its 4f electrons held in the core, so their moment and levels are left out. Its PAW file is pslibrary's, regenerated with an added f projector that was set by agreement with VASP.", "r²SCAN puts the magnetic metals Cr, Fe and Co too low in energy beside many of their compounds, so one that has been made can seem unstable, most of all where that element is among its competing phases.", "r²SCAN can give a metal moments that are too large, or that the real one lacks, and can choose the wrong order."], "structure": {"cell": {"a": 4.844, "c": 4.105}, "sites": [["Ho", "1a", 0, 0, 0], ["Co", "3g", 0.5, 0, 0.5], ["Cu", "2c", "1/3", "2/3", 0]], "relaxed_in": "r²SCAN", "starting_structure": "a calculated one from the Materials Project"}, "values": {"filled_shells": {"Ho 5d": {"electrons_per_atom": 2.4, "centre_eV": -2.84, "lower_mark_eV": -5.5, "upper_mark_eV": -0.6}, "Co 3d": {"electrons_per_atom": 7.8, "centre_eV": -2.41, "lower_mark_eV": -4.3, "upper_mark_eV": -0.8}, "Cu 3d": {"electrons_per_atom": 9.7, "centre_eV": -3.48, "lower_mark_eV": -4.5, "upper_mark_eV": -2.0}}, "states_at_the_fermi_level_per_eV_per_atom": 0.44, "mean_states_per_eV_per_atom_in_ranges_from_the_fermi_level": {"−1.5 to 0 eV": 0.9, "−0.3 to 0 eV": 0.49, "0 to 0.3 eV": 0.51, "0 to 1.5 eV": 0.71}, "shares_at_the_fermi_level_percent": {"Co 3d": 53, "Ho 5d": 13, "Cu 3d": 5, "the rest": 29}, "states_at_the_fermi_level_per_eV_per_atom_of_its_element": {"Ho 5d": 0.35, "Co 3d": 0.46, "Cu 3d": 0.071}}, "ground_state": {"method": "r²SCAN", "program": "our DFT code", "energy_above_hull_meV_per_atom": 41, "magnetic_order_without_4f_moments": "antiferromagnetic"}, "notes_on_the_results": {"notes": ["Within 1.5 eV of the Fermi level the density of states, per eV and atom and averaged over about 0.1 eV, is highest (1.23) at −0.75 eV. Within 1.5 eV of the Fermi level it is lowest (0.44) at the Fermi level."]}, "run_times": {"this_property": ["Our DFT code, r²SCAN single point with density of states (12 atoms, 405 k-points, 2,048-point k-mesh for the density of states, spin-polarised): 27 s on 16 vCPUs (AMD EPYC)."]}}